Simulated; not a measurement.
{"formula": "Y6CP2", "space_group": "P2_1/c", "property": "relaxed structure and formation energy", "method": {"name": "r²SCAN", "program": "dft", "known_error": "On compounds other than oxides and halides in our tests, it missed measured formation enthalpies by 0.06 eV per atom and volumes by 1.6% on average. Its competing phases and elements may have used any of our builds. Put on one zero, their energies agreed within 0.13 meV per atom in nine of ten, but about one magnetic run in fifty ended in another state."}, "notes": ["A learned potential took the relaxation's first steps, and DFT finished it. No distortion of lower symmetry was looked for, except any that an order of spins or orbitals brings, so the crystal may be unstable against one.", "The hull is built from a list of measured and predicted phases of these elements, in the same method. Most of those were relaxed by a learned potential and then loosely by DFT, which in a few left the potential's cell as it was.", "In our tests the cohesive energies of 22 transition metals missed by 0.4 eV per atom on average, and a compound carries its elements' errors in proportion.", "The states at the Fermi level are averaged over about 0.1 eV.", "A label such as Y1 counts that element's sites, in the structure's order.", "Our list of phases has no other structure of this formula, so none was compared.", "r²SCAN can give a metal moments that are too large, or that the real one lacks, and can choose the wrong order."], "caution": "Some of these results are doubtful; see the notes after them.", "values": {"formation_energy_eV_per_atom": -0.937, "energy_above_hull_meV_per_atom": 38, "cohesive_energy_eV_per_atom": 5.28, "band_gap_eV": 0.0, "states_at_fermi_level_per_eV_per_atom": 0.42, "unenhanced_sommerfeld_coefficient_mJ_per_K2_per_mol_of_atoms": 0.99, "density_g_per_cm3": 4.66, "volume_Å3_per_atom": 24.04, "magnetic_order": "ferromagnetic", "kind_of_order_is_decided_in_this_method": false, "net_moment_μB_per_formula_unit": 1.95, "dimensions_of_bonding": 3, "is_polar": false, "nearest_neighbours_Å": {"Y–C": 2.44, "Y–P": 2.83}, "neighbours": {"Y1": "1 C at 2.44 Å, 2 P at 2.83 and 2.88 Å and 6 Y at 3.45 to 3.63 Å", "Y2": "1 C at 2.49 Å, 3 P (1 at 2.87, 1 at 3.01 and 1 at 3.38 Å) and 8 Y at 3.38 to 3.65 Å", "Y3": "1 C at 2.48 Å, 3 P (1 at 2.86, 1 at 2.87 and 1 at 3.15 Å) and 8 Y at 3.38 to 3.65 Å", "C": "6 Y (2 at 2.44, 2 at 2.48 and 2 at 2.49 Å) [CY₆ octahedron, angles 86 to 94°]", "P": "8 Y at 2.83 to 3.38 Å"}, "lowest_mixture_of_other_formulas": [{"formula": "Y6P5", "space_group": "C2/m", "share_of_atoms": 0.489, "formation_energy_eV_per_atom": -1.709, "structure_is_from": "Alexandria"}, {"formula": "Y2C", "space_group": "R-3m", "share_of_atoms": 0.333, "formation_energy_eV_per_atom": -0.418, "structure_is_from": "the Materials Project"}, {"formula": "Y", "share_of_atoms": 0.178}], "energy_above_that_mixture_meV_per_atom": 38}, "structure": {"cell": {"a": 6.341, "b": 7.289, "c": 11.071, "beta": 122.25}, "sites": [["Y", "4e", 0.0979, 0.0349, 0.2442], ["Y", "4e", 0.2096, 0.6956, 0.0609], ["Y", "4e", 0.3806, 0.1727, 0.0584], ["C", "2a", 0, 0, 0], ["P", "4e", 0.3213, 0.1225, 0.7591]], "relaxed_in": "r²SCAN", "before_relaxation": {"source": "a calculated one from the Alexandria database", "space_group": "P2_1/c", "cell": {"a": 6.313, "b": 7.32, "c": 11.03, "beta": 122.06}, "sites": [["Y", "4e", 0.1028, 0.0349, 0.2462], ["Y", "4e", 0.2073, 0.6961, 0.061], ["Y", "4e", 0.3804, 0.1722, 0.0578], ["C", "2a", 0, 0, 0], ["P", "4e", 0.3205, 0.1208, 0.7589]]}}, "notes_on_the_results": {"notes": ["A rougher run with slight opposed spins ended close enough in energy to parallel spins that those may not be the lowest, so the kind of order isn't decided.", "Through its 1 C and 2 P, Y1 shares edges with 3 Y, and corners with 13 Y (Y–C/P–Y 70 to 180°). Through its 1 C and 3 P, Y2 shares edges with 5 Y, and corners with 16 Y (Y–C/P–Y 70 to 180°). Through its 1 C and 3 P, Y3 shares edges with 6 Y, and corners with 14 Y (Y–P/C–Y 74 to 180°).", "The formation energy is relative to hcp Y (ferromagnetic in r²SCAN, unlike the real metal; the moments lower that metal by about 40 meV per Y atom), graphite and black P (measured enthalpies usually start from red P or else from white P, which lies higher)."]}, "run_times": {"relaxation_and_ground_state": ["The learned potential PET-MAD, first guess at the structure, which DFT may not use (18 atoms): 14 s on 4 vCPUs (Intel Xeon).", "r²SCAN single point (18 atoms, 24 k-points, spin-polarised): 36 s on 4 vCPUs (Intel Xeon).", "r²SCAN single point, 11 runs: from 19 s (18 atoms, 120 k-points, light settings) to 1.9 min (36 atoms, 54 k-points, spin-polarised, light settings) on 16 vCPUs (Intel Xeon), summing to 11 min.", "r²SCAN relaxation, 2 runs (18 atoms, 96 k-points): 31 s (6 steps) and 65 s (spin-polarised, 5 steps) on 16 vCPUs (Intel Xeon).", "r²SCAN single point with band energies (18 atoms, 224 k-points, bands at 168 k-points, spin-polarised): 2.8 min on 16 vCPUs (Intel Xeon).", "Together these used 4.2 vCPU-hours."]}}